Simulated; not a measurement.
{"property": "hyperfine couplings of a paramagnetic defect, as ESR and ENDOR would see them", "host": "wurtzite ZnO", "formula": "ZnO", "defect": "Ag on a site of Zn next to a vacancy of O", "symbol": "Ag_Zn–v_O", "charge": 2, "spin_S": "1/2", "method": "Every coupling is calculated by DFT, and not measured, in the plane-wave PAW program VASP 6.6.1 (a patched build), with the tensors as in Szász, Hornos, Marsman and Gali (Phys. Rev. B 88, 075202). Each is under its method's name: the screened hybrid HSE06; DD-PBE0, an unscreened hybrid with a share of 1/ε∞ = 0.229 of exact exchange (with ε∞ from r²SCAN in our DFT code); the meta-GGA r²SCAN; or the GGA PBEsol. With less exact exchange a trapped carrier tends to spread further. The cell has 140 sites, on r²SCAN's lattice from our DFT code, with the Γ point alone, a cutoff of 400 eV and the PAW files Ag_sv_GW, O and Zn_GW. The starting structure and the spin came from an earlier search over sites, shapes and spins, in r²SCAN and HSE06 in our DFT code. HSE06 relaxed it at that spin, aiming at forces under 0.05 eV/Å. Each method was then made self-consistent at that one structure and spin, from HSE06's orbitals. To show the one k-point's error, which is probably smaller in the hybrids, PBEsol was also run on a 2×2×2 Monkhorst–Pack mesh. The contact term includes VASP's perturbative term for the core's polarisation at Ag and O, which VASP finds with a GGA's potential in every method. It leaves out the frozen core's polarisation at Zn. The calculation is scalar-relativistic, with no spin–orbit coupling, and so has no g shift and no orbital term. It has no vibrations either. Nuclear spins, moments and abundances are from EasySpin's table, after Stone (IAEA INDC(NDS)-0658 and 0650). For Zn the quadrupole moment is from Stone's later table (INDC(NDS)-0833).", "lab_check": "For transition-metal guests' own nuclei, the method missed its check against 28 measured couplings: HSE06's median error in a coupling's size was 39%, with 8 within 30%. DD-PBE0's was 39%, r²SCAN's 51% and PBEsol's 48%. Even the 16 d³ and d⁵ ions of V to Fe, which have little orbital moment, were all too small in size in HSE06, by 30 to 57%. The 5 d⁷ and d⁸ ions of Co, Ni and Cu, whose orbital term is left out, were all too large, by 15 to 216%. For nuclei other than transition-metal guests' own, the method passed its check against 73 measured couplings of 45 centres: HSE06's median error in a coupling's size was 7%, with 65 within 30%. DD-PBE0's was 7%, r²SCAN's 10% and PBEsol's 19%. HSE06's median error in 16 measured quadrupole couplings' sizes was 8%, and 58 of 71 centres had the point group of their source's model. Signs weren't checked, and many of the measured values were read from abstracts or from others' tables. Another 8 measured centres have no finished calculation.", "known_error": "In tests in HSE06 on a few centres, the largest coupling of the atom with the most spin changed by up to 7% in a cell twice as large (5 centres, in SiC, AlN, Si₃N₄ and HfO₂), by up to 3% with a higher cutoff and finer grids (9 centres), and by under 1% when relaxed further (10). In the first two of those tests, weaker couplings changed by up to 11% and 6%. All of those were at the Γ point. For five more centres in smaller cells of InGaZnO₄, In₂O₃ and ZnO, three of them at a mean-value point, the higher cutoff and finer grids changed none by over 4%. In narrower gaps the spin reaches further, and the errors are larger: for Se⁺ in Si, in PBEsol, 512 sites on a mesh changed the nearest Si's coupling by about 20%, and a weaker one by over a factor of two. Each PAW file was tested on a few small radicals or free ions, against all-electron X2C in PySCF in the same functional, with the coupling's operator by our own code. Each isotope below has VASP's error in a for the worst test with s-like spin, and for the worst with pure p or d spin, whose a comes from polarisation alone, where there was such a test. Those errors are percentages of the all-electron HSE06 value, and a positive one lies on the side away from zero. With p or d spin, much of r²SCAN's and PBEsol's difference from HSE06 in a is this error in the core's treatment, so b and the atoms' spins compare the functionals more fairly. The field gradients weren't tested in that way. Quadrupole couplings of B, Zn, Ga, Ge and In may be somewhat off. Searching 61 defects again, with three times the random moves, found a lower state at 7 of their 183 stable charges (4%).", "definitions": "Couplings are for H = S·A·I, with the state's whole spin S, and include the sign of the isotope's magnetic moment. The isotropic part a is the contact term. The axial part b is half of the dipolar principal value of largest size, so an axial tensor has a + 2b along its axis and a − b across it. At g = 2, 28.0 MHz splits a line by 1 mT. Vzz is the electric field gradient's principal value of largest size, and η is |Vxx − Vyy|/|Vzz|. In the methods other than HSE06, b and Vzz are from the principal values whose axes lie nearest to HSE06's. An atom's spin is the net spin, in electrons, of all the space that is nearer to it than to any other atom, so a vacancy's is shared among its neighbours. The parts by angular momentum are those within its PAW sphere, which misses much of a diffuse orbital and can take in some of a neighbour's. Places are in Å from the defect's middle. They and the axes are in the Cartesian frame of the primitive cell below. A small v is a vacancy.", "notes": ["Spin lies in the d shell of Ag. Except in high-spin d⁵ and octahedral d³, the missing orbital term can change its couplings by up to a factor of three, or even their sign."], "structure_in_HSE06": {"in_words": "One Ag lies 0.39 Å from a 4-fold site of Zn, with 3 O at 2.04 to 2.13 Å. A 4-fold site of O is empty, 2.28 Å from the Ag.", "atoms_as_element_x_y_z_spin": ["Ag -0.96 0.56 0.24 0.40", "O -0.55 2.50 -0.27 0.13", "O -2.43 -0.77 -0.27 0.13", "O -0.67 0.39 2.33 0.26", "Zn 2.94 0.61 0.53 0.00", "Zn 0.95 -2.86 0.52 0.00", "Zn 0.95 -0.56 -2.72 0.00"]}, "spin_on_all_atoms_by_element": {"HSE06": {"Ag": 0.4, "O": 0.58, "Zn": 0.02}, "DD-PBE0": {"Ag": 0.4, "O": 0.58, "Zn": 0.02}, "r²SCAN": {"Ag": 0.34, "O": 0.6, "Zn": 0.05}, "PBEsol": {"Ag": 0.31, "O": 0.6, "Zn": 0.09}, "PBEsol on the mesh": {"Ag": 0.33, "O": 0.6, "Zn": 0.08}}, "isotopes": {"¹⁰⁷Ag": {"I": "1/2", "γ/2π_MHz/T": -1.731, "natural_abundance_percent": 51.839, "tests_on_radicals": {"with pure d spin": {"all_electron_a_in_HSE06_MHz": 108, "VASP's_error_percent": {"HSE06": 2}}, "with s-like spin": {"all_electron_a_in_HSE06_MHz": -1759, "VASP's_error_percent": {"HSE06": 1, "r²SCAN": 1, "PBEsol": 0}}, "VASP's_error_in_b_in_HSE06_percent": 1}}, "¹⁷O": {"I": "5/2", "γ/2π_MHz/T": -5.774, "Q_barn": -0.0256, "natural_abundance_percent": 0.038, "tests_on_radicals": {"with s-like spin": {"all_electron_a_in_HSE06_MHz": -275, "VASP's_error_percent": {"HSE06": 3, "r²SCAN": 15, "PBEsol": 6}}, "with pure p spin": {"all_electron_a_in_HSE06_MHz": -58.8, "VASP's_error_percent": {"HSE06": 5, "r²SCAN": 69, "PBEsol": 19}}, "VASP's_error_in_b_in_HSE06_percent": 2}}, "⁶⁷Zn": {"I": "5/2", "γ/2π_MHz/T": 2.669, "Q_barn": 0.122, "natural_abundance_percent": 4.1, "tests_on_radicals": {"with s-like spin": {"all_electron_a_in_HSE06_MHz": 577, "VASP's_error_percent": {"HSE06": -2, "r²SCAN": -1, "PBEsol": 0}}, "VASP's_error_in_b_in_HSE06_percent": 3}}}, "about_the_shells": "No symmetry was imposed on the runs. The approximate point group has those of the crystal's operations that keep the nearby atoms within 0.07 Å (0.2 Å in a flexible network, if its bonds match), and the main spins and their couplings within 15%, in HSE06 or on a mesh if one was run. Spins and tensors are averaged over it, since the supercell and its k-point often have less symmetry than the defect. Where they split like nuclei by more than that, the group found is too low. A shell is the nuclei of one element that lie about as far from the defect's middle and whose principal values match within about 5% of the largest, by symmetry or by chance. Its values are their mean, and its place, neighbours and axis are those of one of them. Only the defect's own atoms, those with the most spin and the most strongly coupled are given, and none that lies nearly as close to the defect's image in the next cell. The values are for one frozen structure, whose spin can be gathered on fewer atoms than ESR finds. A real centre that hops or tunnels between like distortions shows their average, and one on another of the host's sites may differ.", "approximate_point_group": "Cs", "shells": [{"nucleus": "¹⁰⁷Ag", "count": 1, "role": "the defect's own and the one with the most spin in HSE06", "place_Å": "-0.96 0.56 0.24", "neighbours": "3 O at 2.04 to 2.13 Å", "spin_on_each_atom": {"HSE06": 0.401, "DD-PBE0": 0.398, "r²SCAN": 0.342, "PBEsol": 0.307, "PBEsol on the mesh": 0.325}, "spin_in_its_sphere_in_HSE06": {"s": -0.004, "p": 0.005, "d": 0.392}, "isotropic_a_MHz": {"HSE06": 92.5, "DD-PBE0": 87.1, "r²SCAN": 54.4, "PBEsol": 5.58, "PBEsol on the mesh": 9.41}, "core's_part_of_a_in_HSE06_MHz": 15.7, "axial_b_MHz": {"HSE06": 27.2, "DD-PBE0": 26.9, "r²SCAN": 22.1, "PBEsol": 20.2, "PBEsol on the mesh": 21.4}, "principal_values_in_HSE06_MHz": [147, 65.7, 64.8], "axis_of_b_in_HSE06": "0.85 -0.49 -0.19"}, {"nucleus": "¹⁷O", "count": 1, "place_Å": "-0.67 0.39 2.33", "from_the_nearest_atom_with_the_most_spin_Å": 2.13, "neighbours": "3 Zn at 1.98 to 2.01 Å and 1 Ag at 2.13 Å", "spin_on_each_atom": {"HSE06": 0.257, "DD-PBE0": 0.255, "r²SCAN": 0.229, "PBEsol": 0.201, "PBEsol on the mesh": 0.209}, "spin_in_its_sphere_in_HSE06": {"s": 0.009, "p": 0.226}, "isotropic_a_MHz": {"HSE06": -57.4, "DD-PBE0": -55.8, "r²SCAN": -62.1, "PBEsol": -39.5, "PBEsol on the mesh": -37.5}, "core's_part_of_a_in_HSE06_MHz": 37.0, "axial_b_MHz": {"HSE06": -42.7, "DD-PBE0": -42.4, "r²SCAN": -37.6, "PBEsol": -31.7, "PBEsol on the mesh": -33.1}, "principal_values_in_HSE06_MHz": [-143, -14.8, -14.5], "axis_of_b_in_HSE06": "0.13 -0.07 0.99", "quadrupole_coupling_eQVzz/h_MHz": {"HSE06": -4.96, "DD-PBE0": -4.9, "r²SCAN": -4.1, "PBEsol": -3.54, "PBEsol on the mesh": -3.65}, "η_in_HSE06": 0.06}, {"nucleus": "¹⁷O", "count": 2, "place_Å": "-0.55 2.50 -0.27", "from_the_nearest_atom_with_the_most_spin_Å": 2.04, "neighbours": "3 Zn at 1.94 to 2.00 Å and 1 Ag at 2.04 Å", "spin_on_each_atom": {"HSE06": 0.135, "DD-PBE0": 0.135, "r²SCAN": 0.13, "PBEsol": 0.117, "PBEsol on the mesh": 0.122}, "spin_in_its_sphere_in_HSE06": {"s": 0.003, "p": 0.117}, "isotropic_a_MHz": {"HSE06": -18.4, "DD-PBE0": -17.4, "r²SCAN": -21.8, "PBEsol": -7.9, "PBEsol on the mesh": -9.23}, "core's_part_of_a_in_HSE06_MHz": 19.5, "axial_b_MHz": {"HSE06": -22.9, "DD-PBE0": -22.8, "r²SCAN": -21.7, "PBEsol": -18.7, "PBEsol on the mesh": -19.4}, "principal_values_in_HSE06_MHz": [-64.2, 4.77, 4.2], "axis_of_b_in_HSE06": "-0.18 0.72 -0.67", "quadrupole_coupling_eQVzz/h_MHz": {"HSE06": -2.26, "DD-PBE0": -2.24, "r²SCAN": -2.03, "PBEsol": -1.75, "PBEsol on the mesh": -1.8}, "η_in_HSE06": 0.26}, {"nucleus": "¹⁷O", "count": 1, "place_Å": "-0.69 0.40 -2.77", "from_the_nearest_atom_with_the_most_spin_Å": 3.02, "neighbours": "4 Zn at 1.90 to 2.08 Å", "spin_on_each_atom": {"HSE06": 0.015, "DD-PBE0": 0.015, "r²SCAN": 0.015, "PBEsol": 0.015, "PBEsol on the mesh": 0.017}, "spin_in_its_sphere_in_HSE06": {"s": 0.001, "p": 0.011}, "isotropic_a_MHz": {"r²SCAN": -12.4, "PBEsol": -14.3, "PBEsol on the mesh": -11.4}, "core's_part_of_a_in_HSE06_MHz": 1.71, "axial_b_MHz": {"HSE06": -2.43, "DD-PBE0": -2.42, "r²SCAN": -2.25, "PBEsol": -2.04, "PBEsol on the mesh": -2.34}, "principal_values_in_HSE06_MHz": [-15.2, -7.95, -7.84], "axis_of_b_in_HSE06": "-0.21 0.12 0.97", "quadrupole_coupling_eQVzz/h_MHz": {"HSE06": -0.82, "DD-PBE0": -0.82, "r²SCAN": -0.84, "PBEsol": -0.91, "PBEsol on the mesh": -0.91}, "η_in_HSE06": 0.1}, {"nucleus": "⁶⁷Zn", "count": 1, "place_Å": "0.95 -0.56 2.97", "from_the_nearest_atom_with_the_most_spin_Å": 3.52, "neighbours": "4 O at 1.96 to 1.98 Å", "spin_on_each_atom": {"HSE06": 0.005, "DD-PBE0": 0.005, "r²SCAN": 0.009, "PBEsol": 0.011, "PBEsol on the mesh": 0.011}, "spin_in_its_sphere_in_HSE06": {"s": -0.001, "p": 0.001, "d": 0.006}, "isotropic_a_MHz": {"HSE06": -5.81, "DD-PBE0": -5.67, "r²SCAN": -6.86, "PBEsol": -3.53, "PBEsol on the mesh": -4.55}, "axial_b_MHz": {"HSE06": 0.98, "DD-PBE0": 1.0, "r²SCAN": 1.21, "PBEsol": 1.24, "PBEsol on the mesh": 1.27}, "principal_values_in_HSE06_MHz": [-7.61, -5.98, -3.85], "quadrupole_coupling_eQVzz/h_MHz": {"HSE06": 2.8, "DD-PBE0": 2.79, "r²SCAN": 2.53, "PBEsol": 2.18, "PBEsol on the mesh": 2.29}, "η_in_HSE06": 0.14}, {"nucleus": "⁶⁷Zn", "count": 2, "place_Å": "-0.63 2.33 -2.25", "from_the_nearest_atom_with_the_most_spin_Å": 3.07, "neighbours": "4 O at 1.95 to 2.00 Å", "spin_on_each_atom": {"HSE06": 0.005, "DD-PBE0": 0.005, "r²SCAN": 0.008, "PBEsol": 0.01, "PBEsol on the mesh": 0.011}, "spin_in_its_sphere_in_HSE06": {"s": -0.001, "d": 0.005}, "isotropic_a_MHz": {"HSE06": -6.02, "DD-PBE0": -5.92, "r²SCAN": -7.0, "PBEsol": -4.87, "PBEsol on the mesh": -4.3}, "axial_b_MHz": {"HSE06": 0.84, "DD-PBE0": 0.88, "r²SCAN": 1.21, "PBEsol": 1.29, "PBEsol on the mesh": 1.32}, "principal_values_in_HSE06_MHz": [-7.09, -6.64, -4.33], "axis_of_b_in_HSE06": "0.02 0.51 0.86", "quadrupole_coupling_eQVzz/h_MHz": {"HSE06": -8.06, "DD-PBE0": -8.06, "r²SCAN": -7.69, "PBEsol": -7.36, "PBEsol on the mesh": -7.42}, "η_in_HSE06": 0.55}, {"nucleus": "⁶⁷Zn", "count": 2, "place_Å": "-0.64 2.28 3.00", "from_the_nearest_atom_with_the_most_spin_Å": 3.28, "neighbours": "4 O at 1.96 to 2.01 Å", "spin_on_each_atom": {"HSE06": 0.001, "DD-PBE0": 0.001, "r²SCAN": 0.004, "PBEsol": 0.006, "PBEsol on the mesh": 0.005}, "spin_in_its_sphere_in_HSE06": {"s": -0.001, "p": -0.001, "d": 0.004}, "isotropic_a_MHz": {"HSE06": -5.42, "DD-PBE0": -5.3, "r²SCAN": -5.85, "PBEsol": -3.65, "PBEsol on the mesh": -4.83}, "axial_b_MHz": {"HSE06": -0.48, "DD-PBE0": -0.5, "r²SCAN": -0.77, "PBEsol": -0.84, "PBEsol on the mesh": -0.86}, "principal_values_in_HSE06_MHz": [-6.39, -5.09, -4.79], "axis_of_b_in_HSE06": "0.99 0.10 -0.04", "quadrupole_coupling_eQVzz/h_MHz": {"HSE06": 5.78, "DD-PBE0": 5.76, "r²SCAN": 5.24, "PBEsol": 4.83, "PBEsol on the mesh": 4.94}, "η_in_HSE06": 0.48}, {"nucleus": "¹⁷O", "count": 1, "place_Å": "0.95 -0.56 4.93", "from_the_nearest_atom_with_the_most_spin_Å": 5.19, "neighbours": "4 Zn at 1.96 to 1.97 Å", "spin_on_each_atom": {"HSE06": 0.011, "DD-PBE0": 0.011, "r²SCAN": 0.016, "PBEsol": 0.018, "PBEsol on the mesh": 0.017}, "spin_in_its_sphere_in_HSE06": {"p": 0.01}, "isotropic_a_MHz": {"HSE06": -2.15, "DD-PBE0": -2.09, "r²SCAN": -3.28, "PBEsol": -2.68, "PBEsol on the mesh": -2.08}, "core's_part_of_a_in_HSE06_MHz": 1.62, "axial_b_MHz": {"HSE06": -1.97, "DD-PBE0": -2.0, "r²SCAN": -2.89, "PBEsol": -3.05, "PBEsol on the mesh": -2.81}, "principal_values_in_HSE06_MHz": [-6.08, -0.19, -0.18], "axis_of_b_in_HSE06": "0.44 -0.25 0.86", "quadrupole_coupling_eQVzz/h_MHz": {"HSE06": -0.64, "DD-PBE0": -0.64, "r²SCAN": -0.7, "PBEsol": -0.7, "PBEsol on the mesh": -0.65}, "η_in_HSE06": 0.22}], "agreement_between_methods": {"about": "Each is against HSE06. The overlap is 1 − Σ|s − s′|/Σ(|s| + |s′|) over all atoms, and is 1 where their spins are the same. The counts and the mean are over the shells above that have a principal value of 5 MHz or more in HSE06, and the mean is of the changes' sizes, in the principal value whose axis lies nearest to that of HSE06's largest. DD-PBE0 has nearly HSE06's share of exact exchange in this host, so their agreement is little test.", "DD-PBE0": {"overlap_of_the_atoms'_spins": 0.99, "shells_with_the_same_sign_of_a": "8 of 8", "same_strongest_shell": true, "mean_change_in_the_largest_principal_value_percent": 1}, "r²SCAN": {"overlap_of_the_atoms'_spins": 0.9, "shells_with_the_same_sign_of_a": "8 of 8", "same_strongest_shell": false, "mean_change_in_the_largest_principal_value_percent": 20}, "PBEsol": {"overlap_of_the_atoms'_spins": 0.82, "shells_with_the_same_sign_of_a": "8 of 8", "same_strongest_shell": false, "mean_change_in_the_largest_principal_value_percent": 30}}, "host_crystal": {"space_group": "P6_3mc", "primitive_cell_Å": ["3.2354 0.0000 0.0000", "-1.6177 2.8020 0.0000", "0.0000 0.0000 5.2115"], "supercell_matrix": [[2, 4, -1], [1, -3, -1], [-4, -3, -1]], "nearest_image_Å": 12.4}, "run_times": ["a rough start in PBEsol or PBEsol+U, an HSE06 relaxation, and the couplings in HSE06 and then in the three other methods, and in PBEsol on a mesh, in VASP (139 atoms): 9,355 s on 32 vCPUs (Intel Xeon)."]}